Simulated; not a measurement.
{"formula": "LiSrAl3N4", "space_group": "P-1", "property": "a U for most anions' p and metals' d shells, and the gap", "method": {"name": "ACBN0, starting from the crystal as relaxed in r²SCAN", "program": "Octopus 16.4; Quantum ESPRESSO 7.5", "run_in": "PBEsol+U by ACBN0", "as_run": ["Octopus calculated a U, less its J, for each shell below, from its own orbitals and occupations by ACBN0, self-consistently in PBEsol, without spin or spin–orbit coupling and with no atom moved."], "by_quantity": ["band gap: PBEsol with ACBN0's U's"], "in_general": "ACBN0 gives most anions' p shells and most metals' filled or filling d shells a U, from their Hartree–Fock energy, self-consistently in PBEsol without spin–orbit coupling. Its orbitals aren't orthogonalised, which can change gaps by 1 eV. A magnet starts from its ground state's order, and its orbitals' states aren't searched. On 67 crystals, four magnetic, our tests missed measured gaps by 0.5 eV on average, and by up to 2.4. Octopus calculates the U's and the bands, and Quantum ESPRESSO checks the gap with the same U's. Our own scripts read the gaps from them."}, "notes": ["Octopus calculated a U, less its J, for each shell below, from its own orbitals and occupations by ACBN0, self-consistently in PBEsol, without spin or spin–orbit coupling and with no atom moved.", "The band edges were sought on the k-mesh, and at the ground state's own edges and nearest valleys."], "values": {"band_gap_by_ACBN0_in_eV": 4.63, "mean_U_of_the_most_electronegative_anion's_p_shell_by_ACBN0_in_eV": 7.0}, "structure": {"cell": {"a": 5.838, "b": 7.473, "c": 9.917, "alpha": 83.63, "beta": 76.83, "gamma": 79.59}, "sites": [["Li", "2i", 0.0313, 0.1738, 0.3881], ["Li", "2i", 0.2897, 0.3203, 0.8552], ["Sr", "2i", 0.4762, 0.1159, 0.1283], ["Sr", "2i", 0.4957, 0.366, 0.3727], ["Al", "2i", 0.031, 0.939, 0.1244], ["Al", "2i", 0.0524, 0.4543, 0.6232], ["Al", "2i", 0.0635, 0.7035, 0.8669], ["Al", "2i", 0.3216, 0.057, 0.6003], ["Al", "2i", 0.325, 0.5597, 0.1019], ["Al", "2i", 0.3318, 0.7915, 0.3525], ["N", "2i", 0.1144, 0.4171, 0.2202], ["N", "2i", 0.1263, 0.145, 0.9957], ["N", "2i", 0.1507, 0.6324, 0.4716], ["N", "2i", 0.1589, 0.9093, 0.7387], ["N", "2i", 0.3018, 0.7908, 0.1674], ["N", "2i", 0.331, 0.2952, 0.6438], ["N", "2i", 0.3373, 0.0228, 0.4117], ["N", "2i", 0.3488, 0.5686, 0.9075]], "relaxed_in": "r²SCAN", "starting_structure": "a calculated one from the Materials Project"}, "notes_on_the_results": {"notes": ["Hubbard U: N1 2p 7.36, N2 2p 6.75, N3 2p 7.00, N4 2p 7.01, N5 2p 7.29, N6 2p 7.01, N7 2p 6.84 and N8 2p 7.00 eV. No other shell gets one. A state counts towards a U by its share on that shell, so the U is smaller, often by half, where the shell's band mixes with another.", "Band gap: those U's give 4.63 eV (Quantum ESPRESSO, which checks it, gives 4.67 eV). It is indirect, and the least direct one is 4.80 eV. In plain PBEsol, on the same structure, the gap is 2.83 eV."]}, "run_times": {"this_calculation": ["Octopus, PBEsol ACBN0 self-consistent DFT+U ground state with a second run without U (36 atoms, 16 k-points, 34×44×58 real-space grid): 44 min on 16 vCPUs (Intel Xeon)."]}}